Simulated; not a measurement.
{"formula": "HgBeSe2", "space_group": "Pna2_1", "property": "point defect", "of": {"defect": "Hg on Se's site", "site": ["Se", "4a", 0.1103, 0.1527, 0.5978]}, "method": {"name": "r²SCAN supercell at one k-point, searched from several starting structures in PBEsol, corrected for its size, and set against HSE06's band edges", "program": "VASP 6.6.1, with our DFT code for the band edges and the permittivity, and pydefect 0.10.1 for the correction"}, "notes": ["Charges from +2 to −4 were calculated, in a supercell of 48 atoms whose images lie 9.5 Å apart. There, at one mean-value k-point, away from Γ, VASP relaxed 26 defect structures with PBEsol, and then, with r²SCAN, the best at each charge that the defect held. A relaxation stops, often at its first step in the second functional, once it is predicted to gain under 4 meV more in the first or 8 meV in the second, and that gain is counted. One that runs out of steps may have up to 50 meV left. The size correction (after Kumagai and Oba) uses a static permittivity of 13.3 to 14.6 by axis.", "The remaining notes are on the crystal's structure and ground state.", "The gap in r²SCAN is typically 20 to 30% too narrow, by our tests.", "With spin–orbit coupling a gap in r²SCAN is usually too narrow, so it needn't be nearer the real one than the gap without."], "caution": "Some of these results are doubtful; see the notes after them.", "structure": {"cell": {"a": 6.797, "b": 8.027, "c": 6.567}, "sites": [["Hg", "4a", 0.0879, 0.1249, 0], ["Be", "4a", 0.0712, 0.6256, 0.0068], ["Se", "4a", 0.0536, 0.5962, 0.6653], ["Se", "4a", 0.1103, 0.1527, 0.5978]], "relaxed_in": "r²SCAN", "starting_structure": "a calculated one from the Alexandria database"}, "values": {"host_band_gap_eV": 1.92, "stable_charges": null, "transition_levels": [{"charges": "+2/+1", "above_valence_band_eV": null, "below_conduction_band_eV": null}, {"charges": "+1/0", "above_valence_band_eV": null, "below_conduction_band_eV": null}, {"charges": "0/-1", "above_valence_band_eV": 1.9, "below_conduction_band_eV": 0.01}], "formation_energy_with_fermi_level_at_valence_band_top_eV": {"+2": -0.34, "+1": null, "0": 2.36, "-1": 4.26, "-2": 6.24, "-3": 8.91}, "formation_energy_with_fermi_level_in_mid_gap_eV": null, "growth_for_these_energies": {"favours_the_defect": "most", "chemical_potentials_from_elements_at_0_K_eV": {"Hg": 0.0, "Se": -0.52}, "in_equilibrium_with": ["the phases into which the crystal would decompose, in its place", "elemental Hg", "solid HgSe from the Materials Project"]}, "opposite_growth": {"chemical_potentials_from_elements_at_0_K_eV": {"Hg": -0.52, "Se": 0.0}, "in_equilibrium_with": ["the phases into which the crystal would decompose, in its place", "elemental Se", "solid HgSe from the Materials Project"], "adds_to_formation_energy_eV": 1.04}, "unpaired_electrons": {"+2": 0, "+1": 1, "0": 0, "-1": 1}}, "ground_state": {"method": "r²SCAN", "program": "our DFT code", "energy_above_hull_meV_per_atom": 30, "magnetic_order": "none"}, "notes_on_the_results": {"notes": ["Aligned by the mean electrostatic potential, HSE06's valence-band top lies 0.29 eV below r²SCAN's, and its conduction-band bottom 0.18 eV above r²SCAN's, whose gap is 1.45 eV with the supercell's settings. These values leave out spin–orbit coupling, which narrows the ground state's gap by 0.10 eV. Unless it is said below, a deep level stays put while those edges move, so its depth changes by that edge's shift.", "At a charge of −1, with one unpaired electron and 71% of the atoms' spin on two Hg, two Se and one Be, it has 2 Be at 2.34 to 2.77 Å and 2 Hg at 2.69 to 2.80 Å, where Se had 2 Be at 2.25 Å and 2 Hg at 2.66 to 2.68 Å, and lies 0.9 Å off the site, and one Hg atom has moved 1.5 Å off its site. At a charge of 0, it has 2 Be at 2.51 to 2.89 Å, 2 Hg at 2.78 to 2.84 Å and 1 Se at 3.05 Å, where Se had 2 Be at 2.25 Å and 2 Hg at 2.66 to 2.68 Å, and lies 1.0 Å off the site, and one Hg atom has moved 1.5 Å off its site. At a charge of +2, it has 2 Be at 2.67 to 2.70 Å and 2 Hg at 3.11 to 3.22 Å, where Se had 2 Be at 2.25 Å and 2 Hg at 2.66 to 2.68 Å. At a charge of +1 the defect has the localised electron. It is shared by two Hg, which close from 3.11 to 2.82 Å and hold 32% and 14% of its orbital.", "At a charge of −2 it or the atoms near it can rearrange, but the best such structure that was found misses being stable by 0.05 eV where it comes nearest: it has 2 Be at 2.25 to 2.71 Å and 2 Hg at 2.68 to 2.81 Å, where Se had 2 Be at 2.25 Å and 2 Hg at 2.66 to 2.68 Å, and lies 0.9 Å off the site, and one Hg atom has moved 1.5 Å off its site.", "These energies put the crystal 30 meV per atom above its competing phases of other formulas, so it is taken as level with them, which narrows the chemical potentials' range or fixes them.", "The following capture's numbers are only for information, and aren't settled, since the energy of one of its two charges isn't. At a charge of +1 the defect can capture a hole from the valence-band top, which frees 1.27 eV. The atoms then move, by 8.4 amu^½ Å in mass-weighted distance, and give 0.48 eV to phonons, so the emission peaks at 0.78 eV. Of that relaxation, 0.10 eV is the correction for the cell's size, mostly for the ions' polarisation beyond it. The motion and its forces are only those within the cell. By the forces that set off that motion, the phonons' mean energy is 23 meV, and so the Huang–Rhys factor is 21. That makes the band 0.25 eV wide at half its height in the cold, and 0.39 eV at 300 K. The two states' parabolas cross 0.32 eV up, which is the classical barrier to capture without light. Any error in HSE06's gap passes into these energies.", "It didn't settle on every site, so a lower one may have been missed.", "At a charge of +1 the electron is loosely trapped. In our tests such ones came out up to 1.1 eV deeper than in HSE06, so that charge's energy and levels aren't settled. That charge may be the lowest in mid-gap, so the energy there isn't settled.", "These numbers aren't settled, and are only for information. The charges that came out stable are +2, +1, 0 and −1. With the Fermi level at the valence-band top, the formation energy came out at 0.94 eV at a charge of +1. A localised carrier's energy is from an orbital of the distorted cell without it, and moves with its band edge from r²SCAN to HSE06. Counted from the valence-band top, the runs put the level (+2/+1) at 1.27 eV and the level (+1/0) at 1.43 eV. In mid-gap the formation energy came out at 1.58 eV.", "With the Fermi level at the valence-band top, the formation energy is 11.29 eV at a charge of −4. By these runs that charge is never stable, and in a larger cell the defect may not keep it.", "With the Fermi level less than 0.17 eV above the valence-band top its energy is below zero, so it would form until it had pushed the Fermi level back.", "At a charge of −3, where it isn't stable, the last carriers may be the band's own, which only so small a cell holds near the defect. The level (0/−1) lies inside r²SCAN's own conduction band, and would leave the gap if it moved with that edge to HSE06's. The level (0/−1) lies so near the conduction-band bottom that the charge −1 may not be stable. Only the nearest neighbours are listed, so longer bonds may be left out."], "on_the_method": {"known_error": "This sort of defect wasn't checked systematically, but donors' levels deeper than 0.1 eV were 0.4 eV from measured ones on average, and anion vacancies' 0.6 eV; formation energies were 0.5 eV off for Schottky and Frenkel pairs, nearly all in halides, and a like calculation of neutral oxygen vacancies was 0.8 eV off."}}, "run_times": {"this_property": ["Our DFT code, r²SCAN single point (16 atoms, 36 k-points): 16 s on 4 vCPUs (AMD EPYC).", "Our DFT code, HSE06 single point (16 atoms, 54 k-points): 5.3 min on 16 vCPUs (Intel Xeon).", "Our DFT code, r²SCAN single point with band energies (16 atoms, 54 k-points, bands at 4 k-points): 27 s on 4 vCPUs (AMD EPYC).", "Our DFT code, r²SCAN DFPT Γ-point phonons, permittivity and Born charges with their ground state (16 atoms, 72 k-points, further k-points of its own for the field's response): 3.0 min on 16 vCPUs (AMD EPYC).", "pydefect, finite-size charge corrections, 34 runs: 2 to 6 s each on 4 vCPUs (AMD EPYC), summing to 93 s.", "Its runs, timed or not, include those on the perfect crystal, and any on an element, but not those behind its hull of competing phases."]}}